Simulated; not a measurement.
{"material": "In₀.₁₂₅Ga₀.₈₇₅N/In₀.₀₆₂₅Al₀.₁₈₇₅Ga₀.₇₅N on In₀.₁₂₅Ga₀.₈₇₅N(0001)", "family": "junctions of wurtzite nitrides and oxides", "design": {"substrate": "In0.125Ga0.875N", "face": "0001", "first": "In0.125Ga0.875N", "second": "In0.0625Al0.1875Ga0.75N"}, "junction": "In₀.₁₂₅Ga₀.₈₇₅N/In₀.₀₆₂₅Al₀.₁₈₇₅Ga₀.₇₅N on In₀.₁₂₅Ga₀.₈₇₅N(0001)", "substrate": "In0.125Ga0.875N", "face": "0001", "method": "VASP. Each layer is strained to the substrate's lattice and relaxed in r²SCAN+rVV10. Its band edges are HSE06's, plus the shift that spin–orbit coupling gives the valence edge in r²SCAN. A superlattice of the two, relaxed in r²SCAN, lines them up. An alloy's conduction edge is the centre of its lowest unfolded valley.", "check_against_measurements": {"summary": "Against ten measured wurtzite junctions, all with GaN or ZnO as one side, changes in the barrier for holes were worse than predicting none. That comes from ScAlN on GaN, which missed a second-hand value (Jin et al., 2020, as quoted by Lonergan et al., 2026) by 0.79 eV. Our DFT code gives the same barrier within 0.01, and the cause is unchecked. Scandium was left out of these rules after that was seen. The other nine missed by 0.07 on average, where their measured barriers average only 0.11 and none is over 0.25, so they miss the bar too. Of four barriers for electrons, two came out at about half the measured value, and one at over twice it. Larger barriers are unchecked, and the gaps weren't scored.", "properties": {"barrier for electrons": {"bar": "missed, with only four measured junctions against the six needed, which were 0.18 eV off on barriers that average 0.33", "least_change_taken_as_resolved": "0.35 eV"}, "barrier for holes": {"bar": "missed, with an error in a change of 0.25 eV, or 0.09 without one junction with scandium, where predicting no change has 0.17 and the bar is half of that", "least_change_taken_as_resolved": "0.35 eV"}}, "failed": {"barrier for holes, counting one junction with scandium, which was then left out of the family": "an error in a change of 0.25 eV, against a bar of 0.09 and 0.17 for predicting no change"}}, "limits": "The atoms are at rest and the interfaces abrupt. Each layer is taken as coherent and uniform, whether or not it could be grown so. This method's gaps are mostly too small, by up to about 0.3 eV in cubic III–V compounds, 0.5 in cubic II–VI ones and 0.9 in ZnO, so it can close a narrow gap that is really open. On this polar face the layers' polarisation gives them fields. The barriers are the steps at the interfaces, without those. An alloy's small cell can split its top valence bands without any strain, which lifts its valence edge. The small cell also mixes the valleys, so the conduction edge can lie 0.3 eV above the cell's lowest level, and is then uncertain by about 0.1. The line-up is the mean over two cuts of the alloy's cell, of which the first is shown.", "definition": "A barrier is the step in energy that a carrier meets in passing from the first layer into the second, as the mean of the superlattice's two interfaces. For electrons it is the second layer's conduction edge less the first's, and for holes the first layer's valence edge less the second's.", "barriers_eV": {"HSE06": {"electrons": 0.346, "holes": 0.19}, "HSE06 with spin–orbit coupling": {"electrons": 0.346, "holes": 0.182}}, "alignment_as_calculated": "of type I, with both carriers in the first layer, though its smaller barrier is near enough to zero for the method's error to change the type", "fields_along_0001_in_the_superlattices_layers_MV_per_cm": [-1.3, 1.3], "first_layer": {"material": "In0.125Ga0.875N", "cell": "one special quasirandom structure of 32 atoms", "unstrained_a_by_Vegards_law_A": 3.227, "mean_strain_in_plane_percent": 0.0, "strain_along_growth_axis_percent": 0.04, "mean_tensile_stress_in_plane_GPa": -0.1, "mean_bond_lengths_A": {"Ga–N": 1.957, "In–N": 2.102}, "band_gap_eV": {"HSE06": 2.683, "HSE06 with spin–orbit coupling": 2.689}, "HSE06_valleys_above_conduction_edge_eV": {"Γ": [0.0], "U": [2.45, 2.42, 2.45], "M": [3.44, 3.43, 3.44], "K": [3.48]}, "r2SCAN_splitting_of_top_two_valence_bands_by_strain_and_the_cells_low_symmetry_eV": 0.019, "structure_before_relaxing": {"cell_A": [[6.454, 0.0, 0.0], [-3.227, 5.589, 0.0], [0.0, 0.0, 10.496]], "symbols": ["In", "N", "Ga", "N", "Ga", "N", "Ga", "N", "Ga", "N", "In", "N", "Ga", "N", "Ga", "N", "Ga", "N", "Ga", "N", "Ga", "N", "Ga", "N", "Ga", "N", "Ga", "N", "Ga", "N", "Ga", "N"], "positions_A": [[-0.0, 1.863, 1.312], [-0.0, 1.863, 3.28], [1.614, 0.932, 3.936], [1.614, 0.932, 0.656], [-0.0, 1.863, 6.56], [-0.0, 1.863, 8.528], [1.614, 0.932, 9.184], [1.614, 0.932, 5.904], [-1.614, 4.658, 1.312], [-1.614, 4.658, 3.28], [-0.0, 3.726, 3.936], [-0.0, 3.726, 0.656], [-1.614, 4.658, 6.56], [-1.614, 4.658, 8.528], [-0.0, 3.726, 9.184], [-0.0, 3.726, 5.904], [3.227, 1.863, 1.312], [3.227, 1.863, 3.28], [4.84, 0.932, 3.936], [4.84, 0.932, 0.656], [3.227, 1.863, 6.56], [3.227, 1.863, 8.528], [4.84, 0.932, 9.184], [4.84, 0.932, 5.904], [1.614, 4.658, 1.312], [1.614, 4.658, 3.28], [3.227, 3.726, 3.936], [3.227, 3.726, 0.656], [1.614, 4.658, 6.56], [1.614, 4.658, 8.528], [3.227, 3.726, 9.184], [3.227, 3.726, 5.904]]}, "structure_after_relaxing": {"cell_A": [[6.454, 0.0, 0.0], [-3.227, 5.589, 0.0], [0.0, 0.0, 10.501]], "symbols": ["In", "N", "Ga", "N", "Ga", "N", "Ga", "N", "Ga", "N", "In", "N", "Ga", "N", "Ga", "N", "Ga", "N", "Ga", "N", "Ga", "N", "Ga", "N", "Ga", "N", "Ga", "N", "Ga", "N", "Ga", "N"], "positions_A": [[-0.0, 1.85, 1.288], [-0.0, 1.759, 3.399], [1.618, 0.919, 3.966], [1.72, 0.884, 0.586], [0.0, 1.84, 6.599], [0.0, 1.853, 8.568], [1.636, 0.926, 9.153], [1.619, 0.919, 5.936], [-1.62, 4.673, 1.262], [-1.708, 4.721, 3.216], [0.0, 3.76, 3.983], [0.0, 3.838, 0.604], [-1.635, 4.657, 6.601], [-1.632, 4.655, 8.546], [-0.0, 3.744, 9.149], [-0.0, 3.726, 6.102], [3.227, 1.852, 1.302], [3.227, 1.86, 3.292], [4.835, 0.919, 3.966], [4.734, 0.884, 0.586], [3.227, 1.868, 6.55], [3.227, 1.874, 8.504], [4.818, 0.926, 9.153], [4.835, 0.919, 5.936], [1.62, 4.673, 1.262], [1.708, 4.721, 3.216], [3.227, 3.74, 3.909], [3.227, 3.714, 0.649], [1.635, 4.657, 6.601], [1.632, 4.655, 8.546], [3.227, 3.716, 9.187], [3.227, 3.728, 5.892]]}}, "second_layer": {"material": "In0.0625Al0.1875Ga0.75N", "cell": "one special quasirandom structure of 32 atoms", "unstrained_a_by_Vegards_law_A": 3.189, "mean_strain_in_plane_percent": 1.19, "strain_along_growth_axis_percent": -0.52, "mean_tensile_stress_in_plane_GPa": 5.0, "mean_bond_lengths_A": {"Al–N": 1.911, "Ga–N": 1.963, "In–N": 2.105}, "band_gap_eV": {"HSE06": 3.219, "HSE06 with spin–orbit coupling": 3.217}, "HSE06_valleys_above_conduction_edge_eV": {"Γ": [0.0], "U": [2.17, 2.16, 2.17], "M": [2.87, 2.86, 2.89], "K": [3.12]}, "r2SCAN_splitting_of_top_two_valence_bands_by_strain_and_the_cells_low_symmetry_eV": 0.016, "structure_before_relaxing": {"cell_A": [[6.454, 0.0, 0.0], [-3.227, 5.589, 0.0], [0.0, 0.0, 10.277]], "symbols": ["In", "N", "Ga", "N", "Ga", "N", "Ga", "N", "Ga", "N", "Ga", "N", "Al", "N", "Ga", "N", "Al", "N", "Ga", "N", "Ga", "N", "Ga", "N", "Ga", "N", "Al", "N", "Ga", "N", "Ga", "N"], "positions_A": [[-0.0, 1.863, 1.285], [-0.0, 1.863, 3.211], [1.614, 0.932, 3.854], [1.614, 0.932, 0.642], [-0.0, 1.863, 6.423], [-0.0, 1.863, 8.35], [1.614, 0.932, 8.992], [1.614, 0.932, 5.781], [-1.614, 4.658, 1.285], [-1.614, 4.658, 3.211], [-0.0, 3.726, 3.854], [-0.0, 3.726, 0.642], [-1.614, 4.658, 6.423], [-1.614, 4.658, 8.35], [-0.0, 3.726, 8.992], [-0.0, 3.726, 5.781], [3.227, 1.863, 1.285], [3.227, 1.863, 3.211], [4.84, 0.932, 3.854], [4.84, 0.932, 0.642], [3.227, 1.863, 6.423], [3.227, 1.863, 8.35], [4.84, 0.932, 8.992], [4.84, 0.932, 5.781], [1.614, 4.658, 1.285], [1.614, 4.658, 3.211], [3.227, 3.726, 3.854], [3.227, 3.726, 0.642], [1.614, 4.658, 6.423], [1.614, 4.658, 8.35], [3.227, 3.726, 8.992], [3.227, 3.726, 5.781]]}, "structure_after_relaxing": {"cell_A": [[6.454, 0.0, 0.0], [-3.227, 5.589, 0.0], [0.0, 0.0, 10.296]], "symbols": ["In", "N", "Ga", "N", "Ga", "N", "Ga", "N", "Ga", "N", "Ga", "N", "Al", "N", "Ga", "N", "Al", "N", "Ga", "N", "Ga", "N", "Ga", "N", "Ga", "N", "Al", "N", "Ga", "N", "Ga", "N"], "positions_A": [[0.004, 1.864, 1.269], [0.003, 1.866, 3.392], [1.633, 0.924, 3.887], [1.749, 0.893, 0.618], [0.0, 1.86, 6.423], [-0.001, 1.859, 8.397], [1.635, 0.914, 8.964], [1.623, 0.887, 5.843], [-1.608, 4.664, 1.277], [-1.646, 4.64, 3.248], [-0.003, 3.745, 3.899], [-0.003, 3.846, 0.593], [-1.626, 4.652, 6.41], [-1.632, 4.651, 8.307], [-0.007, 3.751, 8.95], [-0.034, 3.755, 5.853], [3.225, 1.853, 1.274], [3.223, 1.902, 3.197], [4.821, 0.927, 3.873], [4.707, 0.896, 0.63], [3.227, 1.878, 6.414], [3.227, 1.877, 8.356], [4.818, 0.921, 8.978], [4.831, 0.928, 5.821], [1.607, 4.661, 1.276], [1.645, 4.636, 3.253], [3.23, 3.721, 3.837], [3.229, 3.684, 0.676], [1.629, 4.651, 6.413], [1.629, 4.652, 8.362], [3.232, 3.725, 9.001], [3.265, 3.744, 5.747]]}}, "superlattice_before_relaxing": {"cell_A": [[6.454, 0.0, 0.0], [-3.227, 5.589, 0.0], [0.0, 0.0, 31.195]], "symbols": ["In", "N", "Ga", "N", "Ga", "N", "Ga", "N", "Ga", "N", "In", "N", "Ga", "N", "Ga", "N", "Ga", "N", "Ga", "N", "Ga", "N", "Ga", "N", "Ga", "N", "Ga", "N", "Ga", "N", "Ga", "N", "In", "N", "Ga", "N", "Ga", "N", "In", "N", "Ga", "N", "Ga", "N", "Ga", "N", "Ga", "N", "In", "N", "Ga", "N", "Ga", "N", "Ga", "N", "Ga", "N", "Ga", "N", "Al", "N", "Ga", "N", "Al", "N", "Ga", "N", "Ga", "N", "Ga", "N", "Ga", "N", "Al", "N", "Ga", "N", "Ga", "N", "In", "N", "Ga", "N", "Ga", "N", "Ga", "N", "Al", "N", "Ga", "N", "Ga", "N", "Al", "N"], "positions_A": [[-0.0, 1.85, 1.288], [-0.0, 1.759, 3.399], [1.618, 0.919, 3.966], [1.72, 0.884, 0.586], [0.0, 1.84, 6.599], [0.0, 1.853, 8.568], [1.636, 0.926, 9.153], [1.619, 0.919, 5.936], [-1.62, 4.673, 1.262], [-1.708, 4.721, 3.216], [0.0, 3.76, 3.983], [0.0, 3.838, 0.604], [-1.635, 4.657, 6.601], [-1.632, 4.655, 8.546], [-0.0, 3.744, 9.149], [-0.0, 3.726, 6.102], [3.227, 1.852, 1.302], [3.227, 1.86, 3.292], [4.835, 0.919, 3.966], [4.734, 0.884, 0.586], [3.227, 1.868, 6.55], [3.227, 1.874, 8.504], [4.818, 0.926, 9.153], [4.835, 0.919, 5.936], [1.62, 4.673, 1.262], [1.708, 4.721, 3.216], [3.227, 3.74, 3.909], [3.227, 3.714, 0.649], [1.635, 4.657, 6.601], [1.632, 4.655, 8.546], [3.227, 3.716, 9.187], [3.227, 3.728, 5.892], [-0.0, 1.85, 11.788], [-0.0, 1.759, 13.899], [1.618, 0.919, 14.467], [1.72, 0.884, 11.086], [-1.62, 4.673, 11.763], [-1.708, 4.721, 13.717], [0.0, 3.76, 14.484], [0.0, 3.838, 11.105], [3.227, 1.852, 11.802], [3.227, 1.86, 13.792], [4.835, 0.919, 14.467], [4.734, 0.884, 11.086], [1.62, 4.673, 11.763], [1.708, 4.721, 13.717], [3.227, 3.74, 14.41], [3.227, 3.714, 11.149], [0.004, 1.864, 17.02], [0.003, 1.866, 19.143], [1.633, 0.924, 19.638], [1.749, 0.893, 16.368], [0.0, 1.86, 22.174], [-0.001, 1.859, 24.147], [1.635, 0.914, 24.714], [1.623, 0.887, 21.593], [-1.608, 4.664, 17.028], [-1.646, 4.64, 18.999], [-0.003, 3.745, 19.649], [-0.003, 3.846, 16.344], [-1.626, 4.652, 22.161], [-1.632, 4.651, 24.058], [-0.007, 3.751, 24.701], [-0.034, 3.755, 21.604], [3.225, 1.853, 17.025], [3.223, 1.902, 18.948], [4.821, 0.927, 19.624], [4.707, 0.896, 16.381], [3.227, 1.878, 22.165], [3.227, 1.877, 24.107], [4.818, 0.921, 24.729], [4.831, 0.928, 21.572], [1.607, 4.661, 17.027], [1.645, 4.636, 19.004], [3.23, 3.721, 19.588], [3.229, 3.684, 16.427], [1.629, 4.651, 22.164], [1.629, 4.652, 24.113], [3.232, 3.725, 24.752], [3.265, 3.744, 21.498], [0.004, 1.864, 27.316], [0.003, 1.866, 29.439], [1.633, 0.924, 29.934], [1.749, 0.893, 26.664], [-1.608, 4.664, 27.324], [-1.646, 4.64, 29.295], [-0.003, 3.745, 29.945], [-0.003, 3.846, 26.64], [3.225, 1.853, 27.321], [3.223, 1.902, 29.244], [4.821, 0.927, 29.92], [4.707, 0.896, 26.677], [1.607, 4.661, 27.323], [1.645, 4.636, 29.3], [3.23, 3.721, 29.884], [3.229, 3.684, 26.723]]}, "superlattice_after_relaxing": {"cell_A": [[6.454, 0.0, 0.0], [-3.227, 5.589, 0.0], [0.0, 0.0, 31.195]], "symbols": ["In", "N", "Ga", "N", "Ga", "N", "Ga", "N", "Ga", "N", "In", "N", "Ga", "N", "Ga", "N", "Ga", "N", "Ga", "N", "Ga", "N", "Ga", "N", "Ga", "N", "Ga", "N", "Ga", "N", "Ga", "N", "In", "N", "Ga", "N", "Ga", "N", "In", "N", "Ga", "N", "Ga", "N", "Ga", "N", "Ga", "N", "In", "N", "Ga", "N", "Ga", "N", "Ga", "N", "Ga", "N", "Ga", "N", "Al", "N", "Ga", "N", "Al", "N", "Ga", "N", "Ga", "N", "Ga", "N", "Ga", "N", "Al", "N", "Ga", "N", "Ga", "N", "In", "N", "Ga", "N", "Ga", "N", "Ga", "N", "Al", "N", "Ga", "N", "Ga", "N", "Al", "N"], "positions_A": [[-0.002, 1.848, 1.281], [-0.001, 1.76, 3.399], [1.614, 0.922, 3.966], [1.731, 0.88, 0.628], [-0.001, 1.839, 6.59], [-0.0, 1.85, 8.558], [1.633, 0.924, 9.138], [1.618, 0.918, 5.935], [-1.634, 4.671, 1.286], [-1.717, 4.719, 3.235], [-0.001, 3.76, 3.976], [-0.002, 3.854, 0.668], [-1.632, 4.656, 6.594], [-1.629, 4.653, 8.538], [-0.0, 3.738, 9.138], [-0.001, 3.724, 6.097], [3.225, 1.867, 1.322], [3.226, 1.867, 3.307], [4.837, 0.922, 3.966], [4.719, 0.88, 0.627], [3.226, 1.864, 6.546], [3.226, 1.869, 8.497], [4.82, 0.924, 9.138], [4.834, 0.918, 5.935], [1.631, 4.671, 1.286], [1.715, 4.719, 3.235], [3.226, 3.74, 3.931], [3.225, 3.717, 0.602], [1.631, 4.656, 6.594], [1.628, 4.653, 8.538], [3.227, 3.715, 9.162], [3.226, 3.726, 5.905], [-0.0, 1.844, 11.786], [0.001, 1.755, 13.914], [1.645, 0.909, 14.421], [1.715, 0.883, 11.07], [-1.625, 4.668, 11.731], [-1.72, 4.716, 13.68], [0.001, 3.781, 14.422], [0.0, 3.83, 11.095], [3.227, 1.855, 11.763], [3.228, 1.868, 13.74], [4.811, 0.909, 14.423], [4.739, 0.883, 11.07], [1.626, 4.668, 11.731], [1.722, 4.717, 13.68], [3.228, 3.733, 14.394], [3.227, 3.712, 11.117], [0.004, 1.822, 17.041], [0.005, 1.863, 19.162], [1.635, 0.93, 19.659], [1.762, 0.879, 16.37], [0.003, 1.866, 22.182], [0.0, 1.862, 24.148], [1.632, 0.916, 24.72], [1.626, 0.89, 21.606], [-1.625, 4.663, 17.073], [-1.658, 4.648, 19.032], [-0.001, 3.747, 19.649], [0.002, 3.839, 16.525], [-1.622, 4.654, 22.17], [-1.629, 4.654, 24.06], [-0.007, 3.751, 24.705], [-0.033, 3.757, 21.604], [3.228, 1.852, 17.029], [3.227, 1.909, 18.954], [4.824, 0.934, 19.649], [4.697, 0.879, 16.374], [3.227, 1.878, 22.18], [3.226, 1.877, 24.115], [4.821, 0.923, 24.728], [4.831, 0.932, 21.587], [1.629, 4.662, 17.078], [1.662, 4.645, 19.041], [3.232, 3.722, 19.622], [3.228, 3.68, 16.395], [1.627, 4.652, 22.17], [1.627, 4.654, 24.114], [3.233, 3.729, 24.747], [3.267, 3.743, 21.52], [0.001, 1.867, 27.33], [-0.002, 1.87, 29.46], [1.656, 0.923, 29.899], [1.743, 0.897, 26.664], [-1.613, 4.663, 27.314], [-1.654, 4.639, 29.278], [-0.001, 3.771, 29.926], [-0.004, 3.845, 26.639], [3.225, 1.86, 27.301], [3.224, 1.916, 29.208], [4.795, 0.923, 29.896], [4.709, 0.9, 26.67], [1.609, 4.663, 27.308], [1.65, 4.638, 29.275], [3.225, 3.72, 29.877], [3.228, 3.688, 26.707]]}, "run_times": ["r²SCAN+rVV10 relaxation of a strained layer in VASP, 2 runs (32 atoms): 2,344 to 3,160 s each on 16 vCPUs (AMD EPYC, Intel Xeon).", "r²SCAN and HSE06 levels of a strained layer in VASP, 2 runs (32 atoms): 3,275 to 4,755 s each on 16 vCPUs (AMD EPYC).", "r²SCAN levels of a strained layer, without and with spin–orbit coupling, in VASP, 2 runs (32 atoms): 835 to 946 s each on 16 vCPUs (AMD EPYC, Intel Xeon).", "r²SCAN relaxation of the superlattice in VASP, 2 runs (96 atoms): 2,745 to 3,454 s each on 60 vCPUs (AMD EPYC, Intel Xeon)."]}